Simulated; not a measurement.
{"formula": "La2ZnRuO6", "space_group": "P2_1/m", "property": "effective masses", "method": {"name": "r²SCAN without spin–orbit coupling or phonons, as the bare bands' conductivity masses, averaged over each edge's carriers at 300 K", "program": "The DFT code and BoltzTraP2 26.3.1"}, "notes": ["A carrier's mass is the harmonic mean over directions.", "The distance to the next band is the least at one k-point, among the states within 0.1 eV of the edge.", "The moments are held in their order, which a real crystal may have lost at 300 K. Another order, even of nearly the same energy, can halve or double a heavy mass.", "Values are capped at 50 mₑ. A heavier mass is only rough, and the interpolation's noise can make it far too light.", "Coordinates of k are in the reciprocal axes of the conventional cell.", "The remaining notes are on the crystal's structure and ground state.", "r²SCAN can choose the wrong magnetic order, or give one to a crystal that really has none."], "caution": "Some of these results are doubtful; see the notes after them.", "structure": {"cell": {"a": 7.936, "b": 7.888, "c": 8.049, "beta": 91.41}, "sites": [["La", "2e", 0.2229, 0.25, 0.2525], ["La", "2e", 0.2294, 0.25, 0.7973], ["La", "2e", 0.7253, 0.25, 0.7843], ["La", "2e", 0.7286, 0.25, 0.264], ["Zn", "2a", 0, 0, 0], ["Zn", "2b", 0.5, 0, 0], ["Ru", "2c", 0, 0, 0.5], ["Ru", "2d", 0.5, 0, 0.5], ["O", "2e", 0.0705, 0.25, 0.5291], ["O", "2e", 0.4674, 0.25, 0.4335], ["O", "2e", 0.5509, 0.25, 0.0276], ["O", "2e", 0.9667, 0.25, 0.9559], ["O", "4f", 0.0416, 0.542, 0.7345], ["O", "4f", 0.2484, 0.5568, 0.456], ["O", "4f", 0.2513, 0.0455, 0.0412], ["O", "4f", 0.452, 0.0448, 0.7306]], "relaxed_in": "r²SCAN", "starting_structure": "a calculated one from the Open Quantum Materials Database"}, "values": {"electron_mass_mₑ": 11, "electron_masses_by_direction_mₑ": {"at 5° from c": 9.0, "along b": 9.3, "at 5° from the normal to the bc plane": 16}, "electron_density_of_states_mass_mₑ": 6.4, "effective_density_of_conduction_states_at_300_K_per_cm3": 4e+20, "conduction_bottom_at": "zone-boundary point k = (0, 0, 0.5)", "distance_to_the_next_conduction_band_of_its_spin_eV": 0.01, "hole_mass_mₑ": 5.4, "hole_masses_by_direction_mₑ": {"along a": 3.3, "along b": 4.1, "normal to the ab plane": "over 50"}, "hole_density_of_states_mass_mₑ": 9.0, "effective_density_of_valence_states_at_300_K_per_cm3": 6.8e+20, "valence_top_at": "near k = (0.34, 0.31, 0.18)", "distance_to_the_next_valence_band_of_its_spin_eV": 0.0}, "ground_state": {"method": "r²SCAN", "program": "dft", "energy_above_hull_meV_per_atom": 28, "magnetic_order": "antiferromagnetic"}, "notes_on_the_results": {"notes": ["Holes, whose edge lies at a point near k = (0.34, 0.31, 0.18): 3.29 mₑ along a, 4.10 along b and over 220 normal to the ab plane, with a harmonic mean of 5.43. Their density-of-states mass, with all bands and valleys, is 8.98 mₑ. At the edge's own wavevector, the next band of its spin lies 0.13 eV lower. Among the states within 0.1 eV of the edge, that vertical distance falls to zero.", "HSE06 puts the valence top at zone-boundary point k = (0, 0, 0.5), so the holes' masses may differ from these.", "The gap of these bands, 0.65 eV, is well under HSE06's, 1.86, so their edges may be other states than the real ones, or have other shapes.", "The remaining notes are on the crystal's structure and ground state.", "Without a U, the gap in r²SCAN of a compound with moments on an open d shell can be several times too narrow.", "The ground state leaves out spin–orbit coupling, which is strong on Ru, and can change or remove the moments, and with them the order and any gap."], "on_the_method": {"known_error": "We have no test on magnets or on bands as narrow as its electrons' and holes', whose masses depend strongly on the functional, and whose real carriers often hop as small polarons."}}, "run_times": {"this_property": ["r²SCAN single point with band energies, 7 runs (40 atoms, 90 k-points, spin-polarised): from 1.9 min (bands at 1 k-point) to 9.0 min (bands at 320 k-points) on 16 vCPUs (Intel Xeon), summing to 29 min.", "BoltzTraP2, band interpolation and Boltzmann transport (40 atoms, 14 bands, 696 irreducible k-points): 36 s on 4 vCPUs (AMD EPYC).", "Together these used 7.7 vCPU-hours."]}}